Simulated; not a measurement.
{"formula": "V3Sn", "space_group": "Pm-3n", "property": "lattice thermal conductivity", "of": {"temperature_K": 300}, "method": {"name": "the phonons' Boltzmann equation with three-phonon, four-phonon and isotope scattering but none by electrons or spins, and wave-like tunnelling between branches, on forces from r²SCAN", "program": "The DFT code, phono3py 4.13 and FourPhonon 1.3, with our own scripts for the force constants", "known_error": "In our test on six metals, against the lattice's part in published calculations that have the electrons' scattering, three came within 15% and three were about 2 to 4 times too high, and four carbides and nitrides that we checked for their high values were 4 to 9 times too high."}, "notes": ["The conductivity is a mean over directions, for the perfect lattice as it is at 0 K, whether or not that survives to this temperature.", "The force constants were fitted to the forces in 62 randomly displaced supercells, without the long-range forces of Born charges, which need a gap.", "In r²SCAN the crystal has no gap, or one of under 0.1 eV. Heat that electrons carry, which is most of a good metal's, is left out, and so is their scattering of phonons. In our test, InAs, InSb and black phosphorus, whose calculated gaps are under 0.1 eV, came within 13% of their measured conductivities. Cu, TiC and θ-TaN came within 15% of the lattice's part in published calculations that have that scattering, but W was 4 times as high. Al was about 2 to 3.5 times as high as published even without it.", "The strongest bonds set the cubic forces' share, which says little of a loosely held atom.", "The carriers' medians are weighted by the heat that each mode carries, and that of the free path needn't be the product of the other two. These medians follow whichever modes still carry the heat, so more scattering can raise them.", "Branches are counted from the lowest at each wavevector.", "The phonons' mesh has 1,331 wavevectors, and a listed mode's share of the heat is that of all its equivalent wavevectors together. The modes nearest Γ also stand for the longer waves that the mesh misses, so their shares, and those of the lowest frequencies, depend on the mesh.", "Tunnelling between branches is in the conductivity, and is left out of the shares of the heat and of the medians. Tunnelling isn't calculated again for any figure in grains, with one isotope or without four-phonon scattering.", "The grains' walls are taken to scatter every phonon.", "The heat capacity and the diffusivity too are the vibrations' alone.", "The supercells' electrons are smeared by 0.2 eV, which weakens any anomaly that comes from the Fermi surface.", "Wavevectors q are in the reciprocal axes of the conventional cell.", "The values leave out spin–orbit coupling.", "The remaining notes are on the crystal's structure and ground state.", "r²SCAN can give a metal moments that are too large, or that the real one lacks, and can choose the wrong order.", "r²SCAN's large moments on V made several metals' volumes over 5% too large in our tests."], "caution": "The crystal's structure or ground state is in some doubt; see the notes after the results.", "structure": {"cell": {"a": 5.027}, "sites": [["V", "6c", 0.25, 0, 0.5], ["Sn", "2a", 0, 0, 0]], "relaxed_in": "r²SCAN", "starting_structure": "a measured one from the Crystallography Open Database"}, "values": {"conductivity_W_per_m_K": 24, "isotopically_pure_conductivity_W_per_m_K": 25, "conductivity_in_100_nm_grains_W_per_m_K": 13, "lattice_thermal_diffusivity_mm2_per_s": 9.9, "isochoric_heat_capacity_MJ_per_m3_K": 2.42, "heat_carriers": {"median_free_path_nm": 67, "median_speed_km_per_s": 2.7, "median_lifetime_ps": 24, "percent_of_heat_capacity_that_carries_half_the_heat": 2.5}, "frequency_below_which_heat_is_carried_cm-1": {"50%": 75, "90%": 201}, "percent_of_heat_by_frequency_cm-1": {"0 to 25": 7, "25 to 50": 19, "50 to 75": 24, "75 to 100": 15, "100 to 125": 9, "125 to 150": 6, "150 to 175": 2, "175 to 200": 7, "200 to 225": 6, "over 225": 4}, "percent_of_heat_by_branch": {"1": 24, "2": 21, "3": 23, "4": 5, "5": 5, "6": 3, "7 to 24": 20}, "modes_that_carry_the_most_heat": [{"branch": 3, "at": "q = (1/11, 1/11, 0)", "equivalent_wavevectors": 12, "frequency_cm-1": 44, "speed_km_per_s": 5.0, "lifetime_ps": 110, "percent_of_heat": 5.5}, {"branch": 3, "at": "q = (1/11, 1/11, 1/11)", "equivalent_wavevectors": 8, "frequency_cm-1": 53, "speed_km_per_s": 4.8, "lifetime_ps": 110, "percent_of_heat": 3.1}, {"branch": 3, "at": "q = (1/11, 0, 0)", "equivalent_wavevectors": 6, "frequency_cm-1": 34, "speed_km_per_s": 5.6, "lifetime_ps": 74, "percent_of_heat": 2.7}, {"branch": 1, "at": "q = (1/11, 0, 0)", "equivalent_wavevectors": 6, "frequency_cm-1": 17, "speed_km_per_s": 2.7, "lifetime_ps": 280, "percent_of_heat": 2.5}, {"branch": 2, "at": "q = (1/11, 0, 0)", "equivalent_wavevectors": 6, "frequency_cm-1": 17, "speed_km_per_s": 2.7, "lifetime_ps": 280, "percent_of_heat": 2.5}, {"branch": 3, "at": "q = (2/11, 1/11, 0)", "equivalent_wavevectors": 24, "frequency_cm-1": 71, "speed_km_per_s": 4.9, "lifetime_ps": 32, "percent_of_heat": 2.3}, {"branch": 1, "at": "q = (1/11, 1/11, 0)", "equivalent_wavevectors": 12, "frequency_cm-1": 24, "speed_km_per_s": 2.8, "lifetime_ps": 140, "percent_of_heat": 2.3}, {"branch": 3, "at": "q = (2/11, 1/11, 1/11)", "equivalent_wavevectors": 24, "frequency_cm-1": 75, "speed_km_per_s": 4.6, "lifetime_ps": 35, "percent_of_heat": 2.3}], "heat_capacity_weighted_anharmonic_linewidth_percent_of_frequency": 0.29, "cubic_forces_at_classical_thermal_displacements_percent_of_harmonic": 14, "four_phonon_percent_of_heat_carrying_phonons_scattering": 4, "tunnelling_percent_of_conductivity": 2}, "ground_state": {"method": "r²SCAN", "program": "dft", "energy_above_hull_meV_per_atom": 0, "magnetic_order": "antiferromagnetic"}, "notes_on_the_results": {"notes": ["The forces are those of its antiferromagnetic order at 0 K. Its spins then have less symmetry than the crystal, so the fit averages the force constants over their domains, and misses the harmonic forces by 6.8%. Heat that the spins carry is left out, and so is their scattering of phonons.", "The conductivity would be 5% higher without four-phonon scattering, and 2% lower in the relaxation-time approximation.", "Our own correction for the longest sound waves, which phono3py's mesh samples poorly, gives 8% of the conductivity.", "A separate calculation of its harmonic spectrum, by frozen waves, found no imaginary mode at its own wavevectors.", "The remaining notes are on the crystal's structure and ground state.", "In its magnetic order, a distortion strains the crystal by up to 0.3% and shifts atoms by up to 0.04 Å, which is averaged out in the structure that is given.", "Spin–orbit coupling takes the ground state's density of states at the Fermi level from 0.18 to 0.30 per eV per atom."]}, "run_times": {"this_property": ["Drawing of randomly displaced supercells: 1 s on 4 vCPUs (AMD EPYC).", "r²SCAN single point, 64 runs (spin-polarised): from 58 s (24 atoms, 48 k-points) to 15 min (40 atoms, 60 k-points) on 16 vCPUs, summing to 4.8 h.", "r²SCAN single point, 2 runs (40 atoms, spin-polarised): 24 min (36 k-points) and 27 min (40 k-points) on 32 vCPUs (Intel Xeon).", "phono3py and FourPhonon, phonon Boltzmann transport with three-phonon scattering and randomly sampled four-phonon processes, after a fit of force constants to given forces (8 atoms, 1,331 three-phonon q-points): 57 s on 16 vCPUs (Intel Xeon).", "Together these used 104 vCPU-hours."]}}